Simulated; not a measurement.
{"formula": "YMg2Co", "space_group": "Cmcm", "property": "altermagnetism and spin splitting", "method": {"name": "r²SCAN", "program": "dft", "known_error": "Its classing of a given order agreed with a second analysis for all 137 antiferromagnets in our tests, so it is as sure as the calculated order and structure."}, "notes": ["The remaining notes are on the crystal's structure and ground state.", "r²SCAN puts the magnetic metals Cr, Fe and Co too low in energy beside many of their compounds, so one that has been made can seem unstable, most of all where that element is among its competing phases.", "r²SCAN can give a metal moments that are too large, or that the real one lacks, and can choose the wrong order."], "values": {"is_altermagnet": false, "largest_spin_moment_within_a_sphere_μB": 1.5}, "structure": {"cell": {"a": 3.886, "b": 10.156, "c": 8.554}, "sites": [["Y", "4c", 0, 0.0612, 0.25], ["Mg", "8f", 0, 0.3484, 0.0539], ["Co", "4c", 0, 0.7661, 0.25]], "relaxed_in": "r²SCAN", "starting_structure": "a calculated one from the Alexandria database"}, "ground_state": {"method": "r²SCAN", "program": "dft", "energy_above_hull_meV_per_atom": 96, "magnetic_order": "antiferromagnetic"}, "notes_on_the_results": {"notes": ["In the calculated order, spins are parallel out to 3.89 Å, and opposed in all of the Co–Co pairs at 4.71 Å and in all at 5.44 Å. The real crystal's pattern can be another.", "It isn't an altermagnet, since a translation takes one spin's atoms to the other's, which makes the two spins' bands the same at every k-point. None of the orders that were searched is one."]}}